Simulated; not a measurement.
{"formula": "Ca2ScGaSe5", "space_group": "Cmc2_1", "property": "band gap under pressure", "method": {"name": "r²SCAN, from cells of slightly less and more volume with the shape and atoms relaxed, at 0 K", "program": "dft", "known_error": "In our tests of r²SCAN on nine mostly stiff crystals without moments, the gap's dE/d ln V was on average 1.0 eV from the measured one and its dE/dP 7 meV per GPa, though a soft crystal's error per GPa can be many times that."}, "notes": ["The remaining notes are on the crystal's structure and ground state.", "The gap in r²SCAN is typically 20 to 30% too narrow, by our tests."], "caution": "Some of these results are doubtful; see the notes after them.", "structure": {"cell": {"a": 3.924, "b": 17.769, "c": 12.481}, "sites": [["Ca", "4a", 0, 0.1169, 0], ["Ca", "4a", 0, 0.1285, 0.3555], ["Sc", "4a", 0, 0.209, 0.6496], ["Ga", "4a", 0, 0.441, 0.2432], ["Se", "4a", 0, 0.0479, 0.6297], ["Se", "4a", 0, 0.2899, 0.0036], ["Se", "4a", 0, 0.3104, 0.3045], ["Se", "4a", 0, 0.3559, 0.673], ["Se", "4a", 0, 0.4973, 0.9082]], "relaxed_in": "r²SCAN", "starting_structure": "a calculated one from the Alexandria database"}, "values": {"gap_slope_with_pressure_meV_per_GPa": -32.0, "gap_slope_with_log_volume_eV": 1.5, "least_direct_gap_slope_with_log_volume_eV": null, "hydrostatic_bulk_modulus_GPa": 46.9}, "ground_state": {"method": "r²SCAN", "program": "dft", "energy_above_hull_meV_per_atom": 36, "band_gap_eV": 1.71, "magnetic_order": "none"}, "notes_on_the_results": {"notes": ["With 2% less and more volume (steps of 0.02 in ln V), and the shape and atoms relaxed, the pressure changes by +0.99 and −0.89 GPa, which is a bulk modulus of 46.9 GPa. Each 1% of volume changes a by 0.25%, b by 0.35% and c by 0.40%.", "The r²SCAN gap changes by −32 meV when squeezed and by +28 meV when stretched, so dE/d ln V is 1.50 eV and dE/dP is −32.0 meV per GPa.", "The least direct gap changes by −28 meV when squeezed and by +7 meV when stretched. Those make no single slope. The squeezed side alone gives a dE/d ln V of 1.41 eV and the stretched side 0.35, and neither counts as a result."]}, "run_times": {"this_property": ["r²SCAN relaxation in a fixed cell, 6 runs (18 atoms, 120 k-points): from 26 s (3 steps) to 42 s (6 steps) on 16 vCPUs (AMD EPYC), summing to 3.4 min.", "r²SCAN single point with band energies, 3 runs (18 atoms, 24 k-points, bands at 55 k-points): 23 to 49 s each on 16 vCPUs, summing to 1.8 min.", "Together these used 82 vCPU-minutes."]}}